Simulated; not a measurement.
{"formula": "SrZn6Ga4", "space_group": "P-6m2", "property": "orbital make-up of the electronic states", "method": {"name": "r²SCAN, with Löwdin's projections of the states", "program": "our DFT code", "known_error": "In our tests on 61 crystals, our DFT code and VASP agreed within 0.05 eV on a centre and 1 point on a share nine times in ten, but another choice of orbitals often changes a share by 10 to 60% of itself, and typically moves a centre by 0.1 eV, or by 0.3 for an early metal's d and 0.7 for a metal's p."}, "notes": ["Our DFT code projects the states on free atoms' orbitals, made orthogonal by Löwdin's method, and our own script averages over energy, so counts and shares are approximate.", "A shell's centre is the mean energy of the middle 80% of its filled states, over all its element's atoms, and its marks are the means around their 10% and 90% points. Its count includes its share of the bonds, so a formally empty shell has one too.", "In our tests against measurement (in arXiv:1505.05245 and arXiv:2007.11150), r²SCAN put the d states of Zn and Cd 1.6 to 3.2 eV too high.", "Energies are from the Fermi level, and states are counted down to −17 eV. A shell may have gaps between its marks, so its centre is a mean and needn't be a level. Weight in a distant band can pull a mark far out, and the centre too.", "Densities of states are of both spins, and are converged to about 5%, except beside narrow peaks and in dips. Those at the Fermi level are averaged over about 0.1 eV, so beside a steep edge they take in its tail.", "The rest of the states lies in shells that aren't named, such as most elements' outer s, or in no orbital, as between the atoms. Most metals' empty p shells aren't projected on, so their neighbours' counts and shares take in part of that weight.", "The empty d shell of Sr is projected on for the shares, and not for the counts.", "The d shell of Sr is wide enough to take in part of the neighbours' states, so its weight at the Fermi level can be too high."], "values": {"filled_shells": {"Zn 3d": {"electrons_per_atom": 10.0, "centre_eV": -7.82, "lower_mark_eV": -8.2, "upper_mark_eV": -7.5}, "Ga 4s": {"electrons_per_atom": 1.5, "centre_eV": -6.67, "lower_mark_eV": -10.0, "upper_mark_eV": -2.1}, "Ga 4p": {"electrons_per_atom": 3.2, "centre_eV": -3.38, "lower_mark_eV": -7.9, "upper_mark_eV": -0.7}}, "states_at_the_fermi_level_per_eV_per_atom": 0.22, "mean_states_per_eV_per_atom_in_ranges_from_the_fermi_level": {"−1.5 to 0 eV": 0.29, "−0.3 to 0 eV": 0.25, "0 to 0.3 eV": 0.23, "0 to 1.5 eV": 0.29}, "shares_at_the_fermi_level_percent": {"Ga 4p": 57, "Sr 4d": 8, "Ga 4s": 7, "Zn 3d": 2, "the rest": 25}, "states_at_the_fermi_level_per_eV_per_atom_of_its_element": {"Sr 4d": 0.2, "Zn 3d": 0.01, "Ga 4s": 0.045, "Ga 4p": 0.35}}, "structure": {"cell": {"a": 7.32, "c": 4.178}, "sites": [["Sr", "1a", 0, 0, 0], ["Zn", "3j", 0.536, 0.464, 0], ["Zn", "3k", 0.2053, 0.7947, 0.5], ["Ga", "1c", "1/3", "2/3", 0], ["Ga", "3k", 0.7973, 0.2027, 0.5]], "relaxed_in": "r²SCAN", "starting_structure": "a calculated one from the Alexandria database"}, "ground_state": {"method": "r²SCAN", "program": "our DFT code", "energy_above_hull_meV_per_atom": 97, "magnetic_order": "none"}, "notes_on_the_results": {"notes": ["Within 1.5 eV of the Fermi level the density of states, per eV and atom and averaged over about 0.1 eV, is highest (0.38) at the upper end of that range. Within 1.5 eV of the Fermi level it is lowest (0.21) at +0.35 eV."]}, "run_times": {"this_property": ["Our DFT code, r²SCAN single point with density of states, 2 runs (11 atoms, 324 k-points, 1,936-point k-mesh for the density of states): 27 to 39 s each on 16 vCPUs (AMD EPYC).", "Of these, the runs added for the analysis of the shells (methods run: r²SCAN) used 10 vCPU-minutes.", "Of these, the runs added for the analysis of the Fermi level (methods run: r²SCAN) used 7.2 vCPU-minutes.", "A calculation may also rest on runs that weren't added for it."]}}